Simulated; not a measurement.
{"material": "amorphous SiO₂/largely crystalline HfO₂ with an oxide layer of 75% P and 25% Ge", "family": "dipole layers between amorphous silica and largely crystalline hafnia", "design": {"dopant": "P", "codopant": "Ge", "share": 25}, "added_cations_1e14_per_cm2": {"Ge": 1.81, "P": 5.44}, "method": "Learned potentials made this structure. NEP89 quenched the two films, and PET-MAD relaxed them, and then, with every mass set to 25 u, melted the middle of the stack at 5000 K, held it at 3200 K for 4.5 ps, cooled it to 1400 K in 9 ps and then to 100 K, and relaxed it. r²SCAN at 500 eV (PAW, Γ point, dipole correction) then relaxed it for up to 12 steps, towards 0.12 eV/Å. Atoms tagged 0 stayed where the potentials put them, and those tagged 2 moved as one body. The undoped stacks' and crystalline oxides' values were calculated beforehand in the DFT code, with the same PAW files. A threshold shift is the vacuum step of a blank, which is the same stack with a layer of HfO₂, less this stack's. In trials with P alone, no chain of bonds joined the silica to the hafnia in 3 of 16 cells. The shift of such a cell is that of two separate faces with the oxide between them, and not of a bonded gate stack.", "check_against_measurements": "This method missed its check: for six elements, differences between mean shifts were 0.32 V off, where 0.25 was allowed and predicting no change gives 0.44. That supports a large change's direction, and not its size. The other quantities are unchecked. No measured shift was compared for Ge. No measured shift was compared for P.", "limits": "There is no silicon channel, gate metal or fixed charge, and the layer was put at the interface by hand. The potentials have no explicit long-range electrostatics. PET-MAD's energies favour large dipoles more than r²SCAN's do, so it probably exaggerates differences between layers. The slab's free faces can set its gap. The melt's height is fixed by an assumed volume for each oxide, which the added thickness mostly repeats.", "note": "This is one small glass. Its step scatters from glass to glass by 0.6 to 1.2 V, depending on the layer, so only the mean of many is a prediction. A state's shares are as the DFT code divides it among the atoms, and another division would give other shares.", "zero_of_the_shifts": "The blank only adds HfO₂ to HfO₂, which should shift nothing, yet its vacuum step lies 0.26 ± 0.05 V from that of the stack with no layer, for an unknown cause. So the zero of these shifts is unsure by about that much, and those from the blank were mostly more negative than the measured ones. This layer's mean shift is negative from the blank and positive from the stack with no layer, so the calculation doesn't show which way it moves a threshold.", "threshold_shift_of_all_cells_V": {"mean": -0.185, "standard_error": 0.107, "cells": 119, "mean_from_the_stack_with_no_layer": 0.08}, "r2SCAN": {"vacuum_step_hafnia_less_silica_eV": -1.015, "slab_gap_eV": 3.355, "highest_filled_state_shares": {"Si": 0.0, "O": 0.94, "Hf": 0.02, "P": 0.04, "Ge": 0.0}, "lowest_empty_state_shares": {"Si": 0.02, "O": 0.55, "Hf": 0.02, "P": 0.07, "Ge": 0.34}, "threshold_shift_V": -0.525, "largest_force_left_eV_per_angstrom": 0.103, "dopants": {"Ge": {"effective_coordination_number": 4.58, "oxygen_bond_angstrom": 1.832, "share_of_its_oxygens_on_Si": 0.1, "share_of_its_oxygens_on_Hf": 0.3}, "P": {"effective_coordination_number": 3.81, "oxygen_bond_angstrom": 1.536, "share_of_its_oxygens_on_Si": 0.0, "share_of_its_oxygens_on_Hf": 0.55}}, "Si_O_Si_bridges": 48, "oxygens_on_one_Si": 0, "O_O_bonds": 0}, "structure_from_the_learned_potentials": {"cell_angstrom": [10.5, 10.5, 31.0], "elements": "Si O Si O O O O Si Si Si O Si Si O O O O O Si O O O Si Si O O Si O O Si Si O Si O O O O O Si O O Si O O O O O Si Si O O O O Si Si O O O O O O Si Si O O O O Si O Si O O O Hf Hf O Hf Hf O Hf Hf O O O O O O O O O Hf Hf Hf O O O O O O O Hf Hf Hf Hf O O O O Hf O O O Hf O O Hf O O O O O Hf O O O O O Hf O O O O Hf O Hf Hf Hf Hf O O O O O Hf P O Ge P O Ge P P O O O O O O O O O O O O O O O P P O O", "tags": "111110010000110110011101010101100001001110000101001011000001110010111011222111211211211111222111121211121212111112122212112122121112111112111221111111111111111111111111111", "positions_angstrom": [[6.254, 6.906, 9.872], [9.564, 9.516, 12.882], [1.724, 4.425, 10.902], [3.339, 1.467, 12.425], [7.173, 0.348, 10.107], [4.228, 0.771, 6.347], [3.615, 0.023, 8.702], [10.135, 6.364, 10.441], [8.544, 1.323, 6.463], [1.654, 8.799, 6.967], [7.317, 7.693, 6.444], [6.32, 3.353, 6.499], [7.935, 5.548, 12.01], [7.228, 3.005, 10.454], [10.498, 6.438, 8.888], [6.646, 6.214, 11.289], [8.994, 5.273, 10.815], [3.289, 8.769, 6.798], [4.272, 9.977, 7.317], [6.376, 8.494, 9.84], [0.658, 0.903, 12.577], [8.529, 6.751, 13.027], [1.027, 1.058, 6.178], [5.886, 2.998, 9.534], [3.034, 5.487, 8.364], [4.775, 2.08, 10.272], [7.544, 6.204, 7.087], [9.574, 7.801, 10.946], [8.376, 9.32, 8.327], [4.793, 1.344, 11.733], [7.405, 2.661, 12.048], [3.107, 3.1, 7.473], [0.102, 6.146, 7.309], [7.594, 2.522, 5.915], [7.888, 10.376, 6.047], [8.603, 1.608, 12.364], [9.104, 5.886, 6.78], [1.35, 9.315, 8.509], [1.856, 1.628, 11.798], [9.667, 0.182, 10.419], [0.929, 5.791, 11.225], [2.081, 4.222, 8.009], [1.308, 1.248, 7.784], [0.946, 4.78, 7.001], [2.177, 1.953, 5.4], [1.453, 3.197, 11.888], [8.712, 1.345, 8.108], [6.448, 9.642, 10.934], [7.343, 9.203, 7.047], [6.665, 4.953, 6.507], [5.992, 2.052, 12.578], [1.139, 9.95, 5.92], [5.1, 10.261, 11.539], [4.02, 5.411, 9.637], [8.544, 0.18, 9.231], [5.803, 9.532, 7.439], [6.145, 2.661, 7.978], [0.892, 7.412, 6.659], [7.179, 6.339, 8.666], [7.67, 4.13, 12.749], [1.376, 3.824, 9.416], [9.704, 0.435, 12.065], [2.012, 0.276, 8.895], [4.918, 3.121, 5.662], [3.285, 4.841, 10.95], [10.025, 1.533, 5.818], [1.857, 0.957, 10.324], [8.752, 8.241, 12.298], [5.313, 4.491, 9.42], [3.613, 2.255, 6.173], [4.641, 6.865, 9.751], [7.311, 8.936, 12.094], [2.035, 9.658, 23.751], [9.041, 7.986, 24.881], [0.302, 5.55, 23.273], [0.453, 6.235, 21.321], [9.031, 2.685, 22.658], [7.429, 5.206, 19.786], [9.05, 4.56, 23.778], [2.12, 2.236, 18.515], [5.643, 8.092, 21.25], [7.291, 6.741, 25.009], [0.658, 4.906, 15.106], [7.291, 3.743, 22.056], [5.539, 1.594, 24.455], [2.045, 1.68, 20.602], [0.349, 8.894, 21.472], [7.179, 6.408, 21.374], [1.794, 7.074, 19.122], [3.792, 1.107, 18.761], [3.782, 0.259, 24.288], [7.283, 0.258, 24.3], [5.538, 7.995, 24.874], [7.378, 9.018, 21.672], [3.644, 6.228, 21.04], [6.094, 8.611, 17.13], [3.807, 1.108, 22.458], [3.793, 9.181, 25.591], [2.028, 9.619, 19.737], [9.041, 1.59, 24.471], [0.233, 0.342, 20.572], [9.0, 1.394, 17.684], [3.834, 0.282, 20.563], [3.801, 5.553, 23.271], [3.758, 8.889, 21.538], [2.04, 1.594, 24.453], [9.121, 4.193, 19.892], [2.03, 7.087, 23.074], [3.683, 5.189, 18.88], [3.778, 3.657, 22.212], [7.172, 1.193, 22.497], [0.18, 1.41, 18.77], [2.046, 2.632, 22.64], [5.552, 4.567, 23.768], [1.813, 4.26, 19.376], [0.28, 0.256, 24.298], [5.532, 7.086, 23.069], [3.791, 6.739, 25.012], [7.67, 5.373, 17.778], [0.287, 9.176, 25.6], [5.633, 9.907, 20.184], [7.374, 0.47, 20.584], [7.28, 9.179, 25.6], [6.342, 3.56, 16.643], [2.05, 4.564, 23.77], [0.292, 6.735, 25.018], [9.118, 1.599, 20.971], [7.306, 5.551, 23.271], [0.302, 3.615, 22.255], [7.417, 1.728, 18.906], [5.456, 1.888, 20.595], [5.54, 9.659, 23.739], [5.449, 2.3, 18.449], [9.01, 9.821, 19.924], [0.103, 5.401, 19.528], [9.056, 8.022, 21.13], [5.522, 2.675, 22.596], [2.037, 7.99, 24.88], [2.13, 0.769, 16.821], [3.78, 3.407, 18.009], [0.463, 1.044, 22.49], [9.044, 7.083, 23.073], [9.035, 9.654, 23.754], [2.111, 7.766, 21.121], [0.9, 0.018, 16.393], [5.859, 7.422, 19.333], [2.063, 8.576, 18.167], [6.543, 10.123, 16.466], [2.541, 5.3, 16.896], [9.781, 5.917, 15.66], [1.309, 8.039, 15.176], [5.12, 7.838, 18.02], [1.148, 9.627, 15.1], [5.59, 4.412, 19.416], [7.95, 10.265, 17.106], [0.58, 9.476, 17.543], [4.617, 6.505, 17.51], [0.037, 5.448, 17.308], [10.182, 0.837, 16.075], [1.798, 7.442, 13.952], [8.213, 5.155, 15.456], [2.146, 7.828, 16.466], [8.786, 3.235, 16.908], [1.157, 3.176, 16.879], [10.237, 7.584, 15.483], [6.479, 9.931, 15.023], [5.67, 0.71, 17.108], [7.658, 4.273, 16.719], [1.268, 4.63, 16.546], [9.03, 6.798, 19.559], [3.901, 8.764, 18.3]]}, "structure_after_r2SCAN": {"cell_angstrom": [10.5, 10.5, 31.0], "elements": "Si O Si O O O O Si Si Si O Si Si O O O O O Si O O O Si Si O O Si O O Si Si O Si O O O O O Si O O Si O O O O O Si Si O O O O Si Si O O O O O O Si Si O O O O Si O Si O O O Hf Hf O Hf Hf O Hf Hf O O O O O O O O O Hf Hf Hf O O O O O O O Hf Hf Hf Hf O O O O Hf O O O Hf O O Hf O O O O O Hf O O O O O Hf O O O O Hf O Hf Hf Hf Hf O O O O O Hf P O Ge P O Ge P P O O O O O O O O O O O O O O O P P O O", "tags": "111110010000110110011101010101100001001110000101001011000001110010111011222111211211211111222111121211121212111112122212112122121112111112111221111111111111111111111111111", "positions_angstrom": [[6.256, 6.913, 9.865], [9.452, 9.607, 12.792], [1.735, 4.43, 10.905], [3.353, 1.5, 12.431], [7.214, 0.321, 10.174], [4.228, 0.771, 6.347], [3.615, 0.023, 8.702], [10.159, 6.356, 10.445], [8.544, 1.323, 6.463], [1.654, 8.799, 6.967], [7.317, 7.693, 6.444], [6.32, 3.353, 6.499], [7.93, 5.513, 11.997], [7.235, 3.029, 10.438], [10.498, 6.438, 8.888], [6.683, 6.228, 11.284], [9.034, 5.258, 10.855], [3.289, 8.769, 6.798], [4.272, 9.977, 7.317], [6.381, 8.498, 9.84], [0.68, 0.895, 12.54], [8.515, 6.747, 13.101], [1.027, 1.058, 6.178], [5.882, 3.0, 9.532], [3.034, 5.487, 8.364], [4.797, 2.072, 10.286], [7.544, 6.204, 7.087], [9.534, 7.764, 10.974], [8.376, 9.32, 8.327], [4.804, 1.338, 11.758], [7.416, 2.669, 12.026], [3.107, 3.1, 7.473], [0.102, 6.146, 7.309], [7.594, 2.522, 5.915], [7.888, 10.376, 6.047], [8.659, 1.678, 12.303], [9.104, 5.886, 6.78], [1.35, 9.315, 8.509], [1.88, 1.643, 11.792], [9.716, 0.208, 10.362], [0.959, 5.813, 11.223], [2.081, 4.222, 8.009], [1.308, 1.248, 7.784], [0.946, 4.78, 7.001], [2.177, 1.953, 5.4], [1.453, 3.206, 11.887], [8.712, 1.345, 8.108], [6.433, 9.62, 10.961], [7.343, 9.203, 7.047], [6.665, 4.953, 6.507], [6.029, 2.041, 12.569], [1.139, 9.95, 5.92], [5.09, 10.257, 11.539], [4.022, 5.411, 9.634], [8.544, 0.18, 9.231], [5.803, 9.532, 7.439], [6.145, 2.661, 7.978], [0.892, 7.412, 6.659], [7.179, 6.339, 8.666], [7.662, 4.127, 12.755], [1.377, 3.837, 9.419], [9.728, 0.494, 11.993], [2.012, 0.276, 8.895], [4.918, 3.121, 5.662], [3.295, 4.839, 10.948], [10.025, 1.533, 5.818], [1.886, 0.988, 10.312], [8.73, 8.275, 12.288], [5.317, 4.496, 9.417], [3.613, 2.255, 6.173], [4.646, 6.863, 9.769], [7.231, 8.84, 12.136], [1.005, 10.23, 23.554], [8.011, 8.559, 24.685], [-0.728, 6.122, 23.076], [-0.59, 6.8, 21.097], [8.001, 3.254, 22.481], [6.368, 5.953, 19.422], [8.021, 5.132, 23.582], [1.091, 2.797, 18.324], [4.592, 8.638, 21.041], [6.262, 7.314, 24.812], [-0.251, 5.358, 14.829], [6.263, 4.275, 21.963], [4.509, 2.166, 24.259], [1.001, 2.264, 20.411], [-0.675, 9.48, 21.279], [6.157, 6.967, 21.162], [0.781, 7.638, 18.931], [2.791, 1.701, 18.597], [2.752, 0.831, 24.092], [6.253, 0.83, 24.103], [4.509, 8.567, 24.678], [6.339, 9.57, 21.476], [2.673, 6.855, 20.862], [5.028, 9.232, 16.877], [2.775, 1.689, 22.267], [2.764, 9.753, 25.395], [1.014, 10.205, 19.545], [8.012, 2.162, 24.275], [-0.817, 0.932, 20.38], [7.968, 1.95, 17.425], [2.812, 0.858, 20.385], [2.772, 6.125, 23.075], [2.716, 9.474, 21.367], [1.011, 2.166, 24.257], [8.009, 4.874, 19.626], [1.0, 7.66, 22.878], [2.614, 5.746, 18.577], [2.749, 4.233, 22.026], [6.139, 1.738, 22.309], [-0.872, 1.954, 18.556], [1.013, 3.21, 22.447], [4.522, 5.139, 23.572], [0.765, 4.847, 19.147], [-0.749, 0.828, 24.102], [4.502, 7.659, 22.872], [2.761, 7.312, 24.815], [6.689, 6.009, 17.426], [-0.743, 9.748, 25.403], [4.597, 10.472, 20.02], [6.34, 1.034, 20.397], [6.251, 9.752, 25.403], [5.37, 4.142, 16.378], [1.021, 5.136, 23.573], [-0.738, 7.308, 24.821], [8.076, 2.191, 20.773], [6.277, 6.123, 23.074], [-0.732, 4.194, 22.064], [6.396, 2.223, 18.665], [4.462, 2.474, 20.4], [4.51, 10.232, 23.543], [4.441, 2.886, 18.248], [7.975, 10.4, 19.733], [-0.954, 6.018, 19.256], [8.029, 8.603, 20.932], [4.502, 3.248, 22.419], [1.008, 8.562, 24.683], [1.136, 1.292, 16.705], [2.749, 3.958, 17.782], [-0.58, 1.628, 22.301], [8.014, 7.656, 22.877], [8.005, 10.226, 23.557], [1.084, 8.338, 20.936], [-0.074, 0.532, 16.236], [4.976, 8.012, 19.082], [1.087, 9.152, 18.008], [5.441, 10.741, 16.177], [1.515, 5.846, 16.673], [8.847, 6.427, 15.1], [0.456, 8.563, 15.04], [4.142, 8.419, 17.814], [0.285, 10.152, 14.968], [4.583, 5.018, 19.129], [6.885, 10.886, 16.715], [-0.427, 9.984, 17.361], [3.631, 7.094, 17.303], [-0.989, 5.986, 16.995], [9.215, 1.334, 15.86], [0.998, 7.949, 13.839], [7.249, 5.646, 15.126], [1.282, 8.403, 16.339], [7.79, 3.795, 16.688], [0.15, 3.712, 16.684], [9.401, 8.098, 15.278], [5.279, 10.552, 14.74], [4.602, 1.318, 16.866], [6.689, 4.854, 16.431], [0.232, 5.166, 16.332], [8.027, 7.46, 19.3], [2.928, 9.291, 18.237]]}, "run_times": ["melt and quench of 2 cells with the learned potential PET-MAD, 64 runs (171 atoms): 2,592 to 8,457 s each on 4 vCPUs (AMD EPYC, Intel Xeon).", "r²SCAN relaxation, 127 runs (171 atoms): 116 to 1,870 s each on 16 vCPUs (AMD EPYC, Intel Xeon).", "HSE06 single point, 4 runs (171 atoms): 499 to 594 s each on 16 vCPUs (AMD EPYC)."]}